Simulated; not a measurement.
{"formula": "YCoRh2B", "space_group": "P4/mmm", "property": "relaxed structure and formation energy", "method": {"name": "r²SCAN", "program": "dft", "known_error": "On magnetic metals in our tests, it missed measured formation enthalpies by 0.08 eV per atom and volumes by 2% on average. Its competing phases and elements may have used any of our builds. Put on one zero, their energies agreed within 0.13 meV per atom in nine of ten, but about one magnetic run in fifty ended in another state."}, "notes": ["A learned potential took the relaxation's first steps, and DFT finished it. No distortion of lower symmetry was looked for, except any that an order of spins or orbitals brings, so the crystal may be unstable against one.", "The hull is built from a list of measured and predicted phases of these elements, in the same method. Most of those were relaxed by a learned potential and then loosely by DFT, which in a few left the potential's cell as it was.", "In our tests the cohesive energies of 22 transition metals missed by 0.4 eV per atom on average, and a compound carries its elements' errors in proportion.", "The states at the Fermi level are averaged over about 0.1 eV.", "Our list of phases has no other structure of this formula, so none was compared.", "r²SCAN puts the magnetic metals Cr, Fe and Co too low in energy beside many of their compounds, so one that has been made can seem unstable, most of all where that element is among its competing phases. In our tests, the formation energies of CoSb, Co₂P, Zr₂Co, HfCo₂, FeGe, FeSi and Cr₃Si lay about 0.1 to 0.2 eV per atom above measured ones, but those of Pt's alloys with Cr or Fe (CrPt₃, FePt, FePt₃ and Fe₃Pt) lay about as far below.", "r²SCAN can give a metal moments that are too large, or that the real one lacks, and can choose the wrong order."], "structure": {"cell": {"a": 4.178, "c": 3.994}, "sites": [["Y", "1a", 0, 0, 0], ["Co", "1c", 0.5, 0.5, 0], ["Rh", "2e", 0, 0.5, 0.5], ["B", "1d", 0.5, 0.5, 0.5]], "relaxed_in": "r²SCAN", "before_relaxation": {"source": "a calculated one from the Alexandria database", "space_group": "P4/mmm", "cell": {"a": 4.199, "c": 4.029}, "sites": [["Y", "1a", 0, 0, 0], ["Co", "1c", 0.5, 0.5, 0], ["Rh", "2e", 0, 0.5, 0.5], ["B", "1d", 0.5, 0.5, 0.5]]}}, "values": {"formation_energy_eV_per_atom": -0.628, "energy_above_hull_meV_per_atom": 44, "cohesive_energy_eV_per_atom": 5.81, "band_gap_eV": 0.0, "states_at_fermi_level_per_eV_per_atom": 0.31, "unenhanced_sommerfeld_coefficient_mJ_per_K2_per_mol_of_atoms": 0.74, "density_g_per_cm3": 8.68, "volume_Å3_per_atom": 13.94, "magnetic_order": "ferromagnetic", "kind_of_order_is_decided_in_this_method": true, "net_moment_μB_per_formula_unit": 0.98, "dimensions_of_bonding": 3, "is_polar": false, "nearest_neighbours_Å": {"Co–B": 2.0, "Rh–B": 2.09, "Y–Rh": 2.89}, "neighbours": {"Y": "8 Rh at 2.89 Å and 4 Co at 2.95 Å [cuboctahedron]", "Co": "2 B at 2.00 Å (180° apart), 8 Rh at 2.89 Å and 4 Y at 2.95 Å", "Rh": "2 B at 2.09 Å (180° apart), 4 Y at 2.89 Å, 4 Co at 2.89 Å and 4 Rh at 2.95 Å", "B": "2 Co at 2.00 Å and 4 Rh at 2.09 Å [BCo₂Rh₄ octahedron]"}, "shortest_distances_of_other_pairs_Å": {"Y–Y": 3.99, "Co–Co": 3.99}, "lowest_mixture_of_other_formulas": [{"formula": "YRh3B", "space_group": "Pm-3m", "share_of_atoms": 0.6, "formation_energy_eV_per_atom": -0.828, "structure_is_from": "the Materials Project"}, {"formula": "YCo2B2", "space_group": "I4/mmm", "share_of_atoms": 0.2, "formation_energy_eV_per_atom": -0.526, "structure_is_from": "the Materials Project"}, {"formula": "Co", "share_of_atoms": 0.12}, {"formula": "YRh", "space_group": "Pm-3m", "share_of_atoms": 0.08, "formation_energy_eV_per_atom": -0.874, "structure_is_from": "the Materials Project"}], "energy_above_that_mixture_meV_per_atom": 44}, "notes_on_the_results": {"notes": ["The formation energy is relative to hcp Y (ferromagnetic in r²SCAN, unlike the real metal; the moments lower that metal by about 40 meV per Y atom), ferromagnetic fcc Co (lower in r²SCAN than its usual form), fcc Rh and α-rhombohedral B."]}, "run_times": {"relaxation_and_ground_state": ["The learned potential PET-OMat, first guess at the structure, which DFT may not use (5 atoms): 7 s on 4 vCPUs (Intel Xeon).", "r²SCAN single point, 11 runs: from 6 s (5 atoms, 600 k-points, light settings) to 31 s (10 atoms, 320 k-points, spin-polarised, light settings) on 4 vCPUs (AMD EPYC), summing to 2.7 min.", "r²SCAN single point, 4 runs (spin-polarised): from 12 s (10 atoms, 384 k-points, light settings) to 39 s (20 atoms, 324 k-points) on 16 vCPUs (AMD EPYC), summing to 88 s.", "r²SCAN relaxation (5 atoms, 588 k-points, spin-polarised, 4 steps): 15 s on 4 vCPUs (AMD EPYC).", "r²SCAN relaxation, 2 runs (spin-polarised, 5 steps): 21 s (10 atoms, 294 k-points) and 26 s (20 atoms, 140 k-points) on 16 vCPUs (AMD EPYC).", "r²SCAN single point with band energies (5 atoms, 1,296 k-points, bands at 283 k-points, spin-polarised): 10 s on 16 vCPUs (AMD EPYC).", "Together these used 51 vCPU-minutes."]}}